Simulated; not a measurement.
{"formula": "Cs2FeF5", "space_group": "P4/mmm", "property": "Bader charges", "method": {"name": "r²SCAN+U (U = 2.5 eV on Fe), with Bader's analysis of the density", "program": "our DFT code", "known_error": "In our tests on over 100 crystals, our DFT code's and VASP's mean charges of an element differed by 0.01 e in the median, and by about 0.3 e at most, in perchlorates, where our DFT code's match a calculation with all the electrons."}, "notes": ["A Bader charge is not an oxidation state: in a salt it's usually smaller, and in an alloy it also counts how the atoms share the space.", "Our own script averages the atoms' charges, and gives any maximum of the density on a bond between two like atoms of a non-metal or metalloid to those atoms.", "The remaining notes are on the crystal's structure and ground state.", "In our tests on five chlorides and bromides, the gap in r²SCAN with a U was up to 1.5 eV too narrow. We have tested no fluoride, whose gap may be several eV too narrow.", "r²SCAN+U can choose the wrong magnetic order, or give one to a crystal that really has none."], "values": {"mean_charges_e": {"Cs": 0.93, "Fe": 2.12, "F": -0.8}, "mean_basin_volumes_Å3": {"Cs": 34.4, "Fe": 7.2, "F": 15.6}}, "structure": {"cell": {"a": 6.595, "c": 4.028}, "sites": [["Cs", "2e", 0, 0.5, 0.5], ["Fe", "1a", 0, 0, 0], ["F", "1b", 0, 0, 0.5], ["F", "4j", 0.2058, 0.2058, 0]], "relaxed_in": "r²SCAN+U (U = 2.5 eV on Fe)", "starting_structure": "a calculated one from the Open Quantum Materials Database"}, "ground_state": {"method": "r²SCAN+U", "program": "our DFT code", "energy_above_hull_meV_per_atom": 0, "magnetic_order": "antiferromagnetic"}, "notes_on_the_results": {"notes": ["The basins leave out 12% of the cell, where the density is under 0.001 electrons per bohr³."]}, "run_times": {"this_property": ["Our DFT code, r²SCAN+U single point with Bader charges (16 atoms, 5×5×5 k-mesh, spin-polarised): 61 s on 4 vCPUs (Intel Xeon)."]}}